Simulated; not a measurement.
{"formula": "YScCS", "space_group": "P6_3mc", "property": "band gap", "method": {"name": "HSE06, without phonons or spin–orbit coupling, but for the values that name the coupling", "program": "dft", "known_error": "In our tests on 27 semiconductors to which it gave under 1 eV, HSE06 missed the measured gap by 0.2 eV on average."}, "structure": {"cell": {"a": 3.584, "c": 12.419}, "sites": [["Y", "2b", "1/3", "2/3", 0], ["Sc", "2b", "1/3", "2/3", 0.2936], ["C", "2a", 0, 0, 0.3915], ["S", "2b", "1/3", "2/3", 0.6555]], "relaxed_in": "r²SCAN", "starting_structure": "a calculated one from the Open Quantum Materials Database"}, "values": {"band_gap_eV": 0.59, "gap_type": "indirect", "valence_top_at": "Γ", "conduction_bottom_at": "M", "least_direct_gap_eV": 1.18, "least_direct_gap_at": "M", "band_gap_with_spin_orbit_eV": 0.58}, "ground_state": {"method": "r²SCAN", "program": "dft", "energy_above_hull_meV_per_atom": 52, "band_gap_eV": 0.21, "magnetic_order": "none"}, "notes_on_the_results": {"notes": ["The gap with spin–orbit coupling is HSE06's, less the 0.01 eV that the coupling takes from the gap in r²SCAN on this structure."]}, "run_times": {"this_property": ["HSE06 single point with band energies (8 atoms, 192 k-points, bands at 3 k-points): 16 s on 16 vCPUs (AMD EPYC).", "r²SCAN+SOC single point with band energies (8 atoms, 192 k-points, with a search for the band edges over many further k-points): 7 s on 16 vCPUs (AMD EPYC).", "Together these used 6.1 vCPU-minutes.", "Of these, the runs added for a study of the band edges with spin–orbit coupling (methods run: r²SCAN+SOC) used 1.9 vCPU-minutes.", "A calculation may also rest on runs that weren't added for it."]}}